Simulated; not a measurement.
{"formula": "Mn2TeO6", "space_group": "Pbcm", "property": "relaxed structure and formation energy", "method": {"name": "r²SCAN+U (U = 1.7 eV on Mn)", "program": "dft", "known_error": "On oxides and halides with a U in our tests, it missed measured formation enthalpies by 0.03 eV per atom and volumes by 1% on average. Its competing phases and elements may have used any of our builds. Put on one zero, their energies agreed within 0.13 meV per atom in nine of ten, but about one magnetic run in fifty ended in another state."}, "notes": ["A learned potential took the relaxation's first steps, and DFT finished it. No distortion of lower symmetry was looked for, except any that an order of spins or orbitals brings, so the crystal may be unstable against one.", "The values with spin–orbit coupling rest on a further run, with no atom moved and the spins started along c. All the others leave it out.", "The hull is built from a list of measured and predicted phases of these elements, in the same method. Most of those were relaxed by a learned potential and then loosely by DFT, which in a few left the potential's cell as it was.", "The energies of the metals with a U, and of O₂, F₂ and Cl₂, each have a shift that is fitted to measured formation enthalpies.", "A label such as Mn1 counts that element's sites, in the structure's order.", "The formation energy is relative to Mn's fitted energy, trigonal Te and O₂'s fitted energy.", "In our tests on oxides, the gap in r²SCAN with a U missed measured ones by 0.5 eV on average, and was about as often too wide as too narrow.", "r²SCAN+U can choose the wrong magnetic order, or give one to a crystal that really has none."], "caution": "Some of these results are doubtful; see the notes after them.", "structure": {"cell": {"a": 9.174, "b": 13.084, "c": 6.486}, "sites": [["Mn", "4d", 0.1509, 0.126, 0.25], ["Mn", "4d", 0.1793, 0.6237, 0.25], ["Mn", "4d", 0.3316, 0.3679, 0.25], ["Mn", "4d", 0.3365, 0.8829, 0.25], ["Te", "4d", 0.0086, 0.8748, 0.25], ["Te", "4d", 0.491, 0.1263, 0.25], ["O", "4d", 0.1419, 0.2709, 0.25], ["O", "4d", 0.1618, 0.4598, 0.25], ["O", "4d", 0.1597, 0.9796, 0.25], ["O", "4d", 0.1783, 0.7878, 0.25], ["O", "4d", 0.4915, 0.9783, 0.25], ["O", "4d", 0.496, 0.2749, 0.25], ["O", "8e", 0.0181, 0.6239, 0.0491], ["O", "8e", 0.3344, 0.1289, 0.0529], ["O", "8e", 0.3437, 0.6232, 0.0617]], "relaxed_in": "r²SCAN+U (U = 1.7 eV on Mn)", "before_relaxation": {"source": "a calculated one from the Open Quantum Materials Database", "space_group": "Pbcm", "cell": {"a": 9.213, "b": 13.051, "c": 6.479}, "sites": [["Mn", "4d", 0.1528, 0.1258, 0.25], ["Mn", "4d", 0.1785, 0.6237, 0.25], ["Mn", "4d", 0.3312, 0.3693, 0.25], ["Mn", "4d", 0.3364, 0.8816, 0.25], ["Te", "4d", 0.0082, 0.8748, 0.25], ["Te", "4d", 0.4913, 0.1261, 0.25], ["O", "4d", 0.1454, 0.272, 0.25], ["O", "4d", 0.1617, 0.462, 0.25], ["O", "4d", 0.1617, 0.9785, 0.25], ["O", "4d", 0.1775, 0.7857, 0.25], ["O", "4d", 0.4934, 0.9771, 0.25], ["O", "4d", 0.4963, 0.2755, 0.25], ["O", "8e", 0.0163, 0.6241, 0.0503], ["O", "8e", 0.3333, 0.1284, 0.0529], ["O", "8e", 0.3432, 0.6233, 0.0606]]}}, "values": {"formation_energy_eV_per_atom": -1.665, "energy_above_hull_meV_per_atom": 0, "band_gap_eV": 0.37, "gap_is_direct": false, "least_direct_gap_eV": 0.58, "density_g_per_cm3": 5.69, "volume_Å3_per_atom": 10.81, "magnetic_order": "ferromagnetic", "kind_of_order_is_decided_in_this_method": true, "net_moment_μB_per_formula_unit": 8.0, "formation_energy_with_spin_orbit_eV_per_atom": -1.656, "band_gap_with_spin_orbit_eV": 0.37, "dimensions_of_bonding": 3, "is_polar": false, "nearest_neighbours_Å": {"Mn–O": 1.89, "Te–O": 1.92}, "neighbours": {"Mn1, Mn2 and Mn3": "6 O at 1.90 to 2.17 Å [MnO₆ octahedron, uneven bonds, angles 74 to 105°]", "Mn4": "6 O at 1.89 to 2.09 Å [MnO₆ octahedron, uneven bonds, angles 79 to 101°]", "Te1 and Te2": "6 O at 1.92 to 1.95 Å [TeO₆ octahedron, angles 78 to 100°]", "O1 and O4": "2 Mn (1 at 1.90 to 1.91 and 1 at 2.15 Å) and 1 Te at 1.93 to 1.94 Å", "O2, O3, O8 and O9": "1 Te at 1.92 to 1.95 Å and 2 Mn at 1.92 to 2.15 Å", "O5": "2 Mn at 1.89 and 2.17 Å and 1 Te at 1.94 Å", "O6 and O7": "2 Mn at 1.94 to 2.09 Å and 1 Te at 1.94 to 1.95 Å"}, "shortest_distances_of_other_pairs_Å": {"Mn–Mn": 3.03}, "lowest_mixture_of_other_formulas": [{"formula": "Mn3TeO8", "space_group": "P1", "share_of_atoms": 0.8, "formation_energy_eV_per_atom": -1.678, "structure_is_from": "OQMD"}, {"formula": "Mn(TeO3)2", "space_group": "P2_1/c", "share_of_atoms": 0.2, "formation_energy_eV_per_atom": -1.404, "structure_is_by_analogy": true}], "energy_above_that_mixture_meV_per_atom": -41}, "measured": ["Measured on Mn2TeO6 (trirutile, P42/mnm): density 5.69 g/cm³ (powder, 293 K, pycnometry).", "Measured on Mn2TeO6 (trirutile, P42/mnm): density 5.72 g/cm³ (powder, X-ray density)."], "notes_on_the_results": {"notes": ["Through its 6 O, each Mn shares edges with 1 Mn and 1 Te, and corners with 4 Mn (Mn–O–Mn 123 to 130°) and 4 Te. Through its 6 O, each Te shares edges with 2 Mn, and corners with 8 Mn.", "Another structure of this formula, one from our own calculations in space group P312, lies 1 meV per atom below the crystal, which counts as a tie, and its volume is about 4% larger.", "The gap depends on the magnetic order: on the k-points of the final runs in r²SCAN+U, an order with opposed spins at +13.3 meV per Mn has a gap about 0.3 eV wider than the given order's.", "Occupations of the d shells' natural orbitals, out of 1 for each spin, with U = 1.7 eV on Mn: Mn1, majority 0.99 × 3, 0.97, 0.49 and minority 0.21, 0.15, 0.08, 0.07, 0.03; Mn2, majority 1.00, 0.99 × 2, 0.95, 0.51 and minority 0.22, 0.14, 0.07, 0.06, 0.05; Mn3, majority 1.00, 0.99 × 2, 0.96, 0.49 and minority 0.22, 0.14, 0.08, 0.06, 0.04; Mn4, majority 1.00, 0.99 × 2, 0.94, 0.48 and minority 0.23, 0.15, 0.09, 0.06, 0.05.", "The electrons with a U may settle in several states, and this is the lowest that a search found in this cell.", "The band gap is indirect, from a point near k = (0, 0, 0.45) to the zone-boundary point k = (0.5, 0, 0). Both edges of the gap belong to the majority spin. The least direct gap within one spin lies at the zone-boundary point k = (0.5, 0, 0). Here k is in the reciprocal axes of the conventional cell."]}, "run_times": {"relaxation_and_ground_state": ["The learned potential PET-OMat, first guess at the structure, which DFT may not use (72 atoms): 14 s on 4 vCPUs (AMD EPYC).", "r²SCAN+U single point, 56 runs (spin-polarised): from 12 s (72 atoms, 8 k-points, light settings) to 4.9 min (144 atoms, 30 k-points) on 16 vCPUs, summing to 88 min.", "r²SCAN+U search for the lowest filling of the orbitals, 2 runs (72 atoms, 4 k-points, spin-polarised, light settings): 1.9 to 2.5 min each on 4 vCPUs.", "r²SCAN+U relaxation, 4 runs (spin-polarised): from 3.0 min (72 atoms, 36 k-points, 9 steps) to 4.5 min (144 atoms, 16 k-points, 7 steps) on 16 vCPUs (Intel Xeon), summing to 15 min.", "r²SCAN+U single point with band energies, 4 runs (72 atoms, spin-polarised): from 83 s (16 k-points, bands at 16 k-points) to 4.5 min (60 k-points, bands at 64 k-points) on 16 vCPUs (Intel Xeon), summing to 10 min.", "r²SCAN+U+SOC single point with band energies (72 atoms, 16 k-points, bands at 16 k-points): 7.8 min on 16 vCPUs (Intel Xeon).", "Together these used 33 vCPU-hours."]}}